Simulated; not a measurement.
{"formula": "FeCuSb", "space_group": "P4/nmm", "property": "plasma frequency and Fermi velocity", "method": {"name": "r²SCAN", "program": "The DFT code and BoltzTraP2 26.3.1", "known_error": "In our tests on 28 metals, its plasma frequencies missed the measured ones by 13% in the median and were mostly too high, most of all in the magnets Fe and FeSn, at 1.7 and 2.6 times the measured."}, "notes": ["BoltzTraP2 interpolated the bands from 196 irreducible k-points. The sums over the Fermi surface are at 300 K, without spin–orbit coupling. The plasma frequency is Drude's, unscreened. All electrons are taken to have one mean free path λ, which isn't calculated. Correlations that make electrons heavier are left out.", "These are the figures of the magnetic order that is given, and can change much with that order.", "The remaining notes are on the crystal's structure and ground state.", "r²SCAN puts the magnetic metals Cr, Fe and Co too low in energy beside many of their compounds, so one that has been made can seem unstable, most of all where that element is among its competing phases.", "In square sheets of Fe in tetrahedra, r²SCAN gives moments that are too large, and often a gap. Real crystals with such sheets are mostly metals, with smaller moments or, as in FeSe and LiFeAs, no magnetic order.", "r²SCAN can give a metal moments that are too large, or that the real one lacks, and can choose the wrong order."], "values": {"plasma_frequency_eV": 5.09, "rms_fermi_velocity_1e5_m_per_s": 6.39, "resistivity_times_mean_free_path_1e-16_ohm_m2": 14.2, "lowest_plasma_frequency_eV": 3.96, "highest_plasma_frequency_eV": 5.57, "resistivity_times_mean_free_path_along_best_axis_1e-16_ohm_m2": 11.6, "resistivity_times_mean_free_path_along_worst_axis_1e-16_ohm_m2": 26.0, "spin_polarisation_of_current_percent": 63}, "structure": {"origin_choice": 2, "cell": {"a": 3.872, "c": 6.382}, "sites": [["Fe", "2a", 0.75, 0.25, 0], ["Cu", "2c", 0.25, 0.25, 0.2774], ["Sb", "2c", 0.25, 0.25, 0.6965]], "relaxed_in": "r²SCAN", "starting_structure": "a calculated one from the Materials Cloud three-dimensional crystals database, as copied in the data set Massive Atomic Diversity"}, "ground_state": {"method": "r²SCAN", "program": "dft", "energy_above_hull_meV_per_atom": 45, "magnetic_order": "ferromagnetic"}, "notes_on_the_results": {"notes": ["The plasma frequency is 5.57 eV in the ab plane and 3.96 along c, with a root mean square of 5.09.", "The resistivity times λ is 11.6 × 10⁻¹⁶ Ω m² in the ab plane and 26.0 along c, with a harmonic mean of 14.2.", "The mean plasma frequency is 4.59 eV for the majority spin and 2.20 eV for the minority spin, which add in squares. In these sums the two spins have 0.15 and 0.24 states per eV and atom, with root-mean-square velocities of 9.24 and 3.53 × 10⁵ m/s. With one relaxation time, the current's spin polarisation is 63%, in favour of the majority spin."]}, "run_times": {"this_property": ["r²SCAN single point with band energies (6 atoms, 968 k-points, bands at 84 k-points, spin-polarised): 2.4 min on 4 vCPUs (Intel Xeon).", "r²SCAN single point with band energies, 2 runs (6 atoms, 968 k-points, spin-polarised): 20 s (bands at 196 k-points) and 30 s (bands at 320 k-points) on 16 vCPUs.", "BoltzTraP2, band interpolation and Boltzmann transport, 2 runs (6 atoms, 10 bands): 22 s (84 irreducible k-points) and 23 s (196 irreducible k-points) on 4 vCPUs (Intel Xeon).", "Together these used 26 vCPU-minutes."]}}